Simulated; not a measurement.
{"material": "amorphous HfO₂", "defect": "C in place of O", "method": "These results are calculated by density functional theory, in the hybrid HSE06 unless a key names another functional. The film is modelled by 6 periodic cells, with no surface, which were chosen from 12 for a low energy and a wide gap. First the learned potential PET-MAD-S 1.6 quenched them from the melt at about 70 K/ps, with springs to keep hot anions from pairing. r²SCAN then aged each by keeping whichever of over 100 local disturbances lowered it, and r²SCAN+rVV10 relaxed it to zero stress. Plain r²SCAN then relaxed its atoms once more. Each site is a random O atom of a cell. The film only relaxes about the defect, and isn't melted or annealed with it, so an impurity that was there during growth may be bonded otherwise. Our plane-wave PAW DFT code relaxed each charge at fixed volume and spin, first in r²SCAN (500 eV) from distorted starts and from the neighbouring charges' structures, and then in HSE06 (450 eV) from the best of those, at Γ. Spin–orbit coupling and zero-point motion are left out. Charged cells have Kumagai and Oba's correction, and vertical levels that of Gake et al., both in our own code, with the film's dielectric constants from perturbation theory in r²SCAN, at Γ in one to three of its cells. A carrier that is trapped away from the defect gets a point charge of its own, even in a neutral cell. With a distant carrier the correction is rough, and can be off by more than the error stated below.", "known_error": "In our tests, mostly on vacancies, H and main-group guests in oxides and nitrides, a site's thermodynamic level in HSE06 moved by 0.05 eV in VASP at the same structures (root mean square), by 0.2 in a cell four times as large, and by 0.2 with 60% more starts, which moved a mean of six sites by 0.1. Most hardly moved, and a few by 1 eV or more. Those starts moved HSE06's vertical levels by 0.4 eV, and formation energies in both HSE06 and r²SCAN by 0.2, apart from two sites in Si₃N₄. Where we compared them, HSE06's gaps of such cells lay from about 1.5 eV under measured ones (SiO₂ and AlN) to about 1 over (Nb₂O₅), so whether a level near an edge is in a real film's gap isn't settled.", "check_against_measurements": "In HSE06, eleven vertical levels in amorphous oxides were 0.9 eV from measured absorption, photoemission and detrapping energies (root mean square), which misses our bar of 0.6, though an absorption also has the attraction that these leave out. The error in a change was 1.2 eV, against 2.1 for predicting none. HSE06's thermodynamic levels in two silicate glasses failed against redox potentials in melts: under 80% of pairs were in order, and changes were worse than predicting none. A melt compensates each charge and these cells don't, and the errors follow the defect's charge, by about 1 eV for each unit.", "definitions": "A level is the Fermi level at which two relaxed charges are equal in energy, whatever barrier lies between them. A vertical level keeps the atoms of its first charge, and has no attraction between electron and hole. Each method's edges are its own highest filled and lowest empty levels of the same cell with nothing added. They can be tail states, and they and the film's own traps can lie on the miscoordinated atoms that a fast quench leaves. U is the level at which a charge gains an electron less that at which it loses one. It is given only at sites where every carrier is on or beside the defect, so its mean needn't be the difference of the mean levels. A carrier counts as spread if under about half of it lies in a sphere of 15 atoms' volume. So small a cell can't hold a shallow, hydrogen-like state. A state with no unpaired electron is spin-restricted. Each method has its own state of each charge, which is the lowest that it found, except that one with a spread carrier has to be 0.7 eV lower to count, and one with a carrier trapped elsewhere 0.5 eV. Charges that weren't tried can be lower, as the film itself can trap further carriers. A bond is any contact within 0.45 Å of the covalent radii's sum that no third atom bridges at over 80°. But two cations, or two anions, that have two N or O neighbours in common count as bonded only if they share a filled orbital near the gap. Formation energies have the Fermi level at the method's own valence edge, and exchange atoms with graphite and O₂ molecules. They leave out what the glass itself gained, where undoing the defect shows a gain.", "charges_tried": ["+2", "+1", "0", "−1", "−2"], "sites": 6, "levels": [{"charges": "+2/+1", "above_valence_edge_in_hse06_ev": {"mean": 2.95, "standard_deviation": 0.4, "sites": 6}, "below_conduction_edge_in_hse06_ev": {"mean": 2.67, "standard_deviation": 0.35, "sites": 6}, "above_valence_edge_by_site_in_hse06_ev": [3.48, 2.54, 3.0, 2.89, 3.32, 2.49], "above_valence_edge_in_r2scan_ev": {"mean": 2.05, "standard_deviation": 0.33, "sites": 6}}, {"charges": "+1/0", "above_valence_edge_in_hse06_ev": {"mean": 3.07, "standard_deviation": 0.41, "sites": 6}, "below_conduction_edge_in_hse06_ev": {"mean": 2.55, "standard_deviation": 0.47, "sites": 6}, "above_valence_edge_by_site_in_hse06_ev": [3.54, 3.57, 2.78, 2.54, 2.96, 3.02], "above_valence_edge_in_r2scan_ev": {"mean": 2.27, "standard_deviation": 0.37, "sites": 6}}, {"charges": "0/−1", "above_valence_edge_in_hse06_ev": {"mean": 3.45, "standard_deviation": 0.55, "sites": 6}, "below_conduction_edge_in_hse06_ev": {"mean": 2.16, "standard_deviation": 0.48, "sites": 6}, "above_valence_edge_by_site_in_hse06_ev": [3.66, 2.47, 3.51, 3.42, 3.52, 4.14], "above_valence_edge_in_r2scan_ev": {"mean": 2.54, "standard_deviation": 0.48, "sites": 6}}, {"charges": "−1/−2", "above_valence_edge_in_hse06_ev": {"mean": 3.21, "standard_deviation": 0.36, "sites": 6}, "below_conduction_edge_in_hse06_ev": {"mean": 2.41, "standard_deviation": 0.4, "sites": 6}, "above_valence_edge_by_site_in_hse06_ev": [3.62, 3.45, 2.86, 2.69, 3.4, 3.24], "above_valence_edge_in_r2scan_ev": {"mean": 2.48, "standard_deviation": 0.34, "sites": 6}}, {"charges": "+2/0", "above_valence_edge_in_hse06_ev": {"mean": 3.01, "standard_deviation": 0.29, "sites": 6}, "below_conduction_edge_in_hse06_ev": {"mean": 2.61, "standard_deviation": 0.31, "sites": 6}, "above_valence_edge_by_site_in_hse06_ev": [3.51, 3.05, 2.89, 2.71, 3.14, 2.75], "above_valence_edge_in_r2scan_ev": {"mean": 2.16, "standard_deviation": 0.27, "sites": 6}}, {"charges": "+1/−1", "above_valence_edge_in_hse06_ev": {"mean": 3.26, "standard_deviation": 0.27, "sites": 6}, "below_conduction_edge_in_hse06_ev": {"mean": 2.36, "standard_deviation": 0.26, "sites": 6}, "above_valence_edge_by_site_in_hse06_ev": [3.6, 3.02, 3.14, 2.98, 3.24, 3.58], "above_valence_edge_in_r2scan_ev": {"mean": 2.41, "standard_deviation": 0.28, "sites": 6}, "notes_on_hse06": ["At 3 of the 6 sites neither charge is the lowest anywhere in the gap."]}, {"charges": "0/−2", "above_valence_edge_in_hse06_ev": {"mean": 3.33, "standard_deviation": 0.31, "sites": 6}, "below_conduction_edge_in_hse06_ev": {"mean": 2.29, "standard_deviation": 0.28, "sites": 6}, "above_valence_edge_by_site_in_hse06_ev": [3.64, 2.96, 3.18, 3.06, 3.46, 3.69], "above_valence_edge_in_r2scan_ev": {"mean": 2.51, "standard_deviation": 0.29, "sites": 6}}], "vertical_levels": [{"from_charge": "+2", "to_charge": "+1", "above_valence_edge_in_hse06_ev": {"mean": 4.33, "standard_deviation": 1.07, "sites": 3}, "below_conduction_edge_in_hse06_ev": {"mean": 1.26, "standard_deviation": 0.97, "sites": 3}, "above_valence_edge_by_site_in_hse06_ev": [null, 3.72, null, null, 5.57, 3.7], "notes_on_hse06": ["At 3 of the 6 sites there is no value, as a carrier lay away from the defect, the orbital nearest the gap wasn't the defect's, the changed state wasn't found on it, or a calculation failed. The mean leaves such sites out."]}, {"from_charge": "+1", "to_charge": "+2", "above_valence_edge_in_hse06_ev": {"mean": 1.34, "standard_deviation": 0.41, "sites": 6}, "below_conduction_edge_in_hse06_ev": {"mean": 4.28, "standard_deviation": 0.42, "sites": 6}, "above_valence_edge_by_site_in_hse06_ev": [2.01, 1.35, 1.01, 0.86, 1.52, 1.27]}, {"from_charge": "+1", "to_charge": "0", "above_valence_edge_in_hse06_ev": {"mean": 4.3, "standard_deviation": 0.38, "sites": 6}, "below_conduction_edge_in_hse06_ev": {"mean": 1.31, "standard_deviation": 0.42, "sites": 6}, "above_valence_edge_by_site_in_hse06_ev": [4.72, 4.63, 4.01, 3.88, 4.58, 3.99]}, {"from_charge": "0", "to_charge": "+1", "above_valence_edge_in_hse06_ev": {"mean": 1.47, "standard_deviation": 0.44, "sites": 6}, "below_conduction_edge_in_hse06_ev": {"mean": 4.15, "standard_deviation": 0.36, "sites": 6}, "above_valence_edge_by_site_in_hse06_ev": [1.45, 0.72, 1.67, 1.27, 1.68, 2.0]}, {"from_charge": "0", "to_charge": "−1", "above_valence_edge_in_hse06_ev": {"mean": 4.77, "standard_deviation": 1.66, "sites": 2}, "below_conduction_edge_in_hse06_ev": {"mean": 0.82, "standard_deviation": 1.43, "sites": 2}, "above_valence_edge_by_site_in_hse06_ev": [null, 3.6, 5.94, null, null, null], "notes_on_hse06": ["At 4 of the 6 sites there is no value, as a carrier lay away from the defect, the orbital nearest the gap wasn't the defect's, the changed state wasn't found on it, or a calculation failed. The mean leaves such sites out.", "At 1 of the 6 sites it lies within the conduction band."]}, {"from_charge": "−1", "to_charge": "0", "above_valence_edge_in_hse06_ev": {"mean": 1.41, "standard_deviation": 0.13, "sites": 6}, "below_conduction_edge_in_hse06_ev": {"mean": 4.21, "standard_deviation": 0.17, "sites": 6}, "above_valence_edge_by_site_in_hse06_ev": [1.66, 1.35, 1.36, 1.41, 1.36, 1.31]}, {"from_charge": "−1", "to_charge": "−2", "above_valence_edge_in_hse06_ev": {"mean": 4.28, "standard_deviation": 0.3, "sites": 6}, "below_conduction_edge_in_hse06_ev": {"mean": 1.34, "standard_deviation": 0.34, "sites": 6}, "above_valence_edge_by_site_in_hse06_ev": [4.69, 4.43, 3.97, 3.88, 4.42, 4.29]}, {"from_charge": "−2", "to_charge": "−1", "above_valence_edge_in_hse06_ev": {"mean": 2.17, "standard_deviation": 0.38, "sites": 6}, "below_conduction_edge_in_hse06_ev": {"mean": 3.44, "standard_deviation": 0.42, "sites": 6}, "above_valence_edge_by_site_in_hse06_ev": [2.6, 2.46, 1.86, 1.6, 2.36, 2.17]}], "u_by_charge_in_hse06_ev": {"+1": {"mean": 0.12, "standard_deviation": 0.56, "sites": 6}, "0": {"mean": 0.39, "standard_deviation": 0.8, "sites": 6}, "−1": {"mean": -0.24, "standard_deviation": 0.69, "sites": 6}}, "states_in_hse06": [{"charge": "+2", "sites_by_where_its_carriers_lie": {"on or beside the defect": 6}, "sites_where_it_is_the_lowest_of_the_charges_tried_somewhere_in_the_gap": 6, "sites_by_unpaired_electrons": {"0": 6}, "sites_with_a_new_bond_between_anions": {"C–O": 6}, "bonds_of_the_added_C": {"Hf": {"mean_number": 2.5, "mean_length_angstrom": 2.38}, "O": {"mean_number": 1.7, "mean_length_angstrom": 1.42}}, "formation_energy_in_r2scan_ev": {"mean": 3.69, "standard_deviation": 0.75, "sites": 6}}, {"charge": "+1", "sites_by_where_its_carriers_lie": {"on or beside the defect": 6}, "sites_where_it_is_the_lowest_of_the_charges_tried_somewhere_in_the_gap": 3, "sites_by_unpaired_electrons": {"1": 6}, "sites_by_element_with_most_spin": {"C": 6}, "sites_with_a_new_bond_between_anions": {"C–O": 6}, "spin_on_the_added_C_where_the_state_has_unpaired_electrons": {"mean": 0.6, "standard_deviation": 0.04, "sites": 6}, "bonds_of_the_added_C": {"Hf": {"mean_number": 3.0, "mean_length_angstrom": 2.39}, "O": {"mean_number": 1.0, "mean_length_angstrom": 1.38}}, "formation_energy_in_r2scan_ev": {"mean": 5.74, "standard_deviation": 0.63, "sites": 6}}, {"charge": "0", "sites_by_where_its_carriers_lie": {"on or beside the defect": 6}, "sites_where_it_is_the_lowest_of_the_charges_tried_somewhere_in_the_gap": 5, "sites_by_unpaired_electrons": {"0": 5, "2": 1}, "sites_by_element_with_most_spin": {"C": 1}, "sites_with_a_new_bond_between_anions": {"C–O": 5}, "spin_on_the_added_C_where_the_state_has_unpaired_electrons": {"mean": 1.44, "sites": 1}, "bonds_of_the_added_C": {"Hf": {"mean_number": 3.8, "mean_length_angstrom": 2.32}, "O": {"mean_number": 0.8, "mean_length_angstrom": 1.52}}, "formation_energy_in_r2scan_ev": {"mean": 8.02, "standard_deviation": 0.54, "sites": 6}}, {"charge": "−1", "sites_by_where_its_carriers_lie": {"on or beside the defect": 6}, "sites_where_it_is_the_lowest_of_the_charges_tried_somewhere_in_the_gap": 1, "sites_by_unpaired_electrons": {"1": 6}, "sites_by_element_with_most_spin": {"C": 6}, "spin_on_the_added_C_where_the_state_has_unpaired_electrons": {"mean": 0.7, "standard_deviation": 0.03, "sites": 6}, "bonds_of_the_added_C": {"Hf": {"mean_number": 4.3, "mean_length_angstrom": 2.3}}, "formation_energy_in_r2scan_ev": {"mean": 10.56, "standard_deviation": 0.14, "sites": 6}}, {"charge": "−2", "sites_where_it_is_the_lowest_of_the_charges_tried_somewhere_in_the_gap": 6, "sites_by_unpaired_electrons": {"0": 6}, "bonds_of_the_added_C": {"Hf": {"mean_number": 4.3, "mean_length_angstrom": 2.22}}, "formation_energy_in_r2scan_ev": {"mean": 13.04, "standard_deviation": 0.31, "sites": 6}}], "film": {"cells": 6, "atoms_in_a_cell": {"Hf": 36, "O": 72}, "atoms_of_all_its_cells_by_number_of_bonds_in_r2scan": {"Hf": {"5": 4, "6": 77, "7": 113, "8": 20, "9": 2}, "O": {"2": 9, "3": 265, "4": 152, "5": 6}}, "density_in_r2scan_rvv10_g_per_cm3": 9.64, "static_dielectric_constant_in_r2scan": 19.14, "electronic_dielectric_constant_in_r2scan": 4.52, "gap_in_hse06_ev": 5.62, "gap_in_r2scan_ev": 4.49, "cells_found_to_trap_one_hole_stably_with_nothing_added_in_hse06": "6 of 6", "level_of_that_hole_above_valence_edge_in_hse06_ev": {"mean": 1.0, "standard_deviation": 0.14, "sites": 6}, "cells_found_to_trap_one_electron_stably_with_nothing_added_in_hse06": "5 of 5", "level_of_that_electron_above_valence_edge_in_hse06_ev": {"mean": 5.04, "standard_deviation": 0.13, "sites": 5}}, "run_times": ["a batch of r²SCAN relaxations in our DFT code, 132 runs (108 atoms): 15 to 844 s each on 16 vCPUs (AMD EPYC, Intel Xeon).", "a batch of HSE06 relaxations in our DFT code, 43 runs (2 to 108 atoms): 22 to 514 s each on 16 vCPUs (AMD EPYC).", "a batch of HSE06 single points in our DFT code, 6 runs (108 atoms): 444 to 800 s each on 16 vCPUs (AMD EPYC)."]}